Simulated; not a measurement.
{"formula": "CaPd5", "space_group": "P6/mmm", "property": "optical response and colour of a metal", "method": {"name": "r²SCAN", "program": "dft", "known_error": "In our tests on 21 metals, its reflectance near 633 nm missed the measured one by 4 percentage points in the median, but by 19 to 28 in copper, TiN and AuAl₂, and in an earlier test by 38 in VN."}, "notes": ["The spectrum is that of independent particles, without local fields or spin–orbit coupling. The free electrons' damping isn't calculated, but taken as 0.1 eV. The transitions between bands are smeared by 0.1 eV, and their lifetimes, which would smooth peaks and dips, are left out.", "A reflectance is a flat surface's at normal incidence, and the colour is that of its mirror reflection in daylight. They and ε are means over polarisations. The film is free-standing and has that mean ε, and the sunlight is AM1.5G. The sphere is far smaller than the wavelength, and a value for a range is a mean over photon energy.", "The lowest plasmon is taken as the first energy at which ε₁ rises through zero with an ε₂ under 2, or under 5 if that zero is sharp. The strongest peak of energy loss can lie far higher."], "caution": "The crystal's structure or ground state is in some doubt; see the notes after the results.", "structure": {"cell": {"a": 5.298, "c": 4.417}, "sites": [["Ca", "1a", 0, 0, 0], ["Pd", "2c", "1/3", "2/3", 0], ["Pd", "3g", 0.5, 0, 0.5]], "relaxed_in": "r²SCAN", "starting_structure": "a guess, made by putting other elements into another crystal's structure, and relaxing or resizing it with learned potentials"}, "values": {"unscreened_plasma_energy_of_free_electrons_eV": 4.97, "least_unscreened_plasma_energy_over_polarisations_eV": 4.58, "polarisation_of_plasmon_and_onset": "along c", "lowest_plasmon_eV": 7.69, "interband_onset_eV": null, "reflectance_percent": {"450 nm": 56, "550 nm": 63, "633 nm": 66, "650 nm": 67}, "permittivity_at_633_nm": {"ε1": -11, "ε2": 17}, "interband_ε2": {"0.5 eV": 38, "0.75 eV": 38, "1 eV": 50, "1.25 eV": 41, "1.5 eV": 27, "2 eV": 16, "3 eV": 9.7, "5 eV": 4.7}, "plasmonic_quality_−ε1/ε2_at_633_nm": 0.65, "colour_CIELAB": {"L*": 83, "a*": 0, "b*": 5, "C*": 5}, "sunlight_absorbed_by_an_opaque_piece_percent": 33, "daylight_through_a_10_nm_film_percent": 27, "width_of_hyperbolic_range_eV": 0.0, "absorption_of_a_small_sphere_in_water_um2_per_um3": {"400 to 700 nm": 20, "700 to 1350 nm": 3.9}, "mean_interband_ε2_from_800_to_2500_nm": 39}, "ground_state": {"method": "r²SCAN", "program": "dft", "energy_above_hull_meV_per_atom": 8, "magnetic_order": "none"}, "notes_on_the_results": {"notes": ["The free electrons' plasma energy is 4.97 eV (4.6 across c and 5.7 along c). The plasmon is given for light polarised along c, where the crystal conducts best. With the transitions between bands, the lowest plasmon lies at 7.69 eV, where that polarisation's ε₁ rises through zero and ε₂, with the free electrons' part, is 1.1. By axis, the lowest plasmons are: none under 8 eV (a zero at 0.75 eV is too damped) across c and 7.69 eV along c.", "Up to 8 eV, the mean ε₂ of the transitions between bands has a local peak of 50 at 1.0 eV. For light polarised along c, the ε₂ of the transitions between bands is already over 1 at 0.3 eV, the lowest energy that is looked at, so no onset is given. A clear window, in which it stays under 1 just above the plasmon, is looked for only where the plasmon lies under 5 eV.", "At 633 nm, depending on the polarisation, it reflects 65% across c and 69% along c, a contrast of 3 points by the unrounded values.", "The absorption of a small sphere of it in water has no strong, clear peak between 0.5 and 5 eV, but rises to 103 μm² per μm³ by 5 eV. The sphere's plasmon needs ε₁ near −3.5 and a small ε₂.", "From 7.69 eV to 8 eV, the highest that is looked at, ε₁ is negative for one polarisation and positive for another, and that is the widest of several such stretches. But to count as hyperbolic it has to be larger in size than ε₂ in both, and no such range is 0.05 eV wide. Within that stretch it comes nearest at 7.81 eV, where ε is −0.29 + 1.8i across c and 0.18 + 1.1i along c.", "The remaining notes are on the crystal's structure and ground state.", "The crystal's relaxation began in space group P-62m with 6 atoms in the primitive cell, and ended within 0.03 Å of the higher symmetry of space group P6/mmm.", "Learned potentials relaxed some other structures of this formula and put them higher, and DFT didn't calculate them, so one may still be lower."]}, "run_times": {"this_property": ["r²SCAN single point with independent-particle optics (6 atoms, 640 k-points, 114 bands, k·p interpolation between the k-points): 79 s on 4 vCPUs (Intel Xeon)."]}}